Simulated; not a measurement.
{"formula": "CsTe2O6", "space_group": "Fd-3m", "property": "band gap", "method": {"name": "HSE06, without phonons or spin–orbit coupling, but for the values that name the coupling", "program": "dft", "known_error": "In our tests HSE06 closed several narrow gaps, of up to 0.3 eV, and an optical one of 0.75 eV. A zero can also be false where the real crystal has a lower symmetry."}, "notes": ["The calculation keeps the crystal's symmetry, so it could miss a gap that needs orbitals or charges to order, or atoms to pair.", "The remaining notes are on the crystal's structure and ground state.", "A measured crystal that otherwise matches it is reported with a distortion to a lower symmetry, which the calculated one lacks.", "A real form can lie above another if it is made at high pressure or temperature. DFT can also misrank two forms, as r²SCAN puts rutile above anatase, and hcp Co above bcc."], "caution": "The crystal's structure or ground state is in some doubt; see the notes after the results.", "values": {"band_gap_eV": 0.0, "band_gap_with_spin_orbit_eV": 0.0}, "measured": ["Measured on CsTe2O6 (R-3m): band gap 1.36 eV (powder, diffuse reflectance)."], "structure": {"origin_choice": 2, "cell": {"a": 10.445}, "sites": [["Cs", "8a", 0.125, 0.125, 0.125], ["Te", "16d", 0.5, 0.5, 0.5], ["O", "48f", 0.4332, 0.125, 0.125]], "relaxed_in": "r²SCAN", "starting_structure": "a calculated one from the Materials Project"}, "ground_state": {"method": "r²SCAN", "program": "dft", "energy_above_hull_meV_per_atom": 9, "band_gap_eV": 0.0, "band_gap_with_spin_orbit_eV": 0.0, "magnetic_order": "none"}, "notes_on_the_results": {"notes": ["The valence and conduction bands overlap, by at least 0.39 eV.", "When HSE06 is made self-consistent with spin–orbit coupling, any gap is still under 0.05 eV.", "The remaining notes are on the crystal's structure and ground state.", "The crystal lies 9 meV per atom above another structure of this formula, a measured one (COD 4326104) in space group R-3m.", "The ground state's bands, in r²SCAN, touch or overlap only slightly, and that functional can close a real gap."]}, "run_times": {"this_property": ["HSE06 single point with band energies (18 atoms, 4×4×4 k-mesh, bands at 1 k-point): 20 s on 16 vCPUs (AMD EPYC).", "HSE06+SOC single point (18 atoms, 4×4×4 k-mesh): 2.9 min on 16 vCPUs (AMD EPYC).", "Together these used 51 vCPU-minutes."]}}